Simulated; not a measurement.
{"material": "amorphous Ta₅₅W₃₄Ge₁₁ oxide", "family": "optical oxide films and glasses", "design": {"base": "Ta", "second": "W", "second_percent": 34, "third": "Ge", "third_percent": 11, "fourth": null, "fourth_percent": 0}, "nominal_atomic_percent": {"Ge": 3.04, "O": 72.34, "Ta": 15.21, "W": 9.41}, "method": "One cell of this glass, which learned potentials quenched from the melt and DFT then relaxed. One cell's values scatter about the glass's. Springs kept the hot anions from pairing. So fast a quench leaves more disorder than a real glass has, and the composition may really crystallise or unmix. VASP then calculated the cells in r²SCAN+rVV10 at one k-point, without spin. A cell counts as relaxed if no force is over 0.15 eV/Å. A learned potential proposes how the ions follow a strain or a field, and directions in which it slides are pinned. That can leave one cell's modulus a fifth too high. The moduli are Voigt's averages, an upper bound. Neighbours are counted within 1.32 times the cation's usual distance to its three nearest anions, and their means are over the cations. The mean bond length averages each kind of bond's median. The formation energy is from the elements' crystals and molecules, whose runs had their own cutoff and k-meshes, with no correction. The electrons' responses are plain r²SCAN's. The spectrum is of independent electrons on a finer mesh, with the empty bands raised by HSE06's shift. Tauc's line is fitted where α is 30,000 to 200,000 per cm, and no gap is given where it ends well below the cells' lowest transitions. The index is at 633 nm, from ε∞ in a finite field, with that spectrum's dispersion.", "check_against_measurements": {"summary": "Against measurements on dense films and bulk glasses of oxides and oxynitrides, this method's mean error, and its root-mean-square error in a change, were: density 1% low and 5% (45 cases); Young's modulus 18% low and 21% (29 cases); index 1% high and 3% (34 cases); dielectric constant κ 3% low and 37% (76 cases); Tauc gap 13% low and 23% (31 cases, and 1 with no value). Over amorphous materials of all sorts, they were 1% high and 2% for 50 bond lengths, and 1% high and 13% for 53 coordination numbers. No formation energy or thermal conductivity was compared.", "properties": {"density": {"bar": "met", "least_change_taken_as_resolved": "12%"}, "Young's modulus": {"bar": "missed, with an error in a change of 21% (23% among films), against a bar of 11% and 64% for predicting no change", "least_change_taken_as_resolved": "26%"}, "refractive index": {"bar": "missed, with an error in a change of 4.1% among films, against a bar of 3.5% and 19% for predicting no change", "least_change_taken_as_resolved": "7%"}, "dielectric constant κ": {"bar": "missed, with an error in a change of 37% (45% among films), against a bar of 15% and 90% for predicting no change", "least_change_taken_as_resolved": "57%"}, "Tauc gap": {"bar": "missed, with an error in a change of 23%, against a bar of 9% and 39% for predicting no change", "least_change_taken_as_resolved": "26%"}, "mean bond length": {"bar": "missed, with an error in a change of 2.7% among films, against a bar of 2% and 22% for predicting no change", "least_change_taken_as_resolved": "4%"}, "mean coordination number": {"bar": "missed, with an error in a change of 13% (15% among films), against a bar of 10% and 69% for predicting no change", "least_change_taken_as_resolved": "17%"}}}, "atoms_in_the_cell": {"Ge": 3, "O": 71, "Ta": 14, "W": 10}, "density_g_per_cm3": 5.902, "youngs_modulus_gpa": 49.346, "mean_coordination": 5.222, "mean_bond_length_angstrom": 1.904, "formation_energy_ev_per_atom": -2.539, "static_dielectric_constant": 10.439, "refractive_index": 1.899, "tauc_gap_ev": 4.346, "bulk_modulus_gpa": 33.778, "shear_modulus_gpa": 19.636, "electronic_dielectric_constant": 3.453, "hse06_gap_between_levels_at_gamma_ev": 4.212, "failures": [], "structure_from_the_learned_potential": {"cubic_cell_side_angstrom": 11.761, "positions_angstrom": {"Ge": [[7.342, 8.298, 5.319], [11.353, 3.876, 10.523], [3.826, 9.494, 2.816]], "O": [[6.936, 2.552, 5.656], [6.17, 0.883, 7.626], [1.279, 5.667, 7.386], [10.09, 9.932, 11.607], [1.316, 0.537, 6.077], [2.559, 3.078, 7.225], [8.106, 4.731, 1.157], [4.42, 4.154, 5.74], [10.111, 3.522, 3.066], [6.662, 0.623, 3.642], [4.372, 8.0, 2.042], [9.761, 1.585, 0.623], [9.404, 0.435, 4.44], [10.726, 5.309, 5.009], [2.176, 7.393, 9.263], [7.681, 2.453, 2.024], [3.075, 0.459, 8.357], [1.341, 7.594, 0.291], [0.441, 1.608, 8.529], [0.268, 5.569, 2.509], [8.23, 8.195, 9.692], [1.083, 10.084, 10.999], [2.694, 0.048, 3.236], [11.451, 2.488, 5.024], [9.169, 2.587, 7.155], [0.91, 0.604, 1.151], [10.631, 4.303, 0.355], [8.263, 5.06, 6.322], [3.827, 5.549, 8.174], [3.427, 9.096, 4.478], [7.775, 9.787, 4.335], [6.677, 7.966, 0.389], [5.76, 3.187, 0.086], [5.286, 0.843, 10.177], [5.073, 10.657, 2.935], [7.92, 10.421, 8.155], [0.135, 11.396, 3.823], [6.026, 9.099, 6.403], [8.593, 11.204, 1.848], [5.441, 0.629, 1.118], [10.666, 7.219, 0.57], [2.491, 9.81, 1.781], [8.076, 7.838, 6.958], [5.44, 5.534, 1.169], [3.349, 1.651, 1.402], [5.932, 7.423, 4.63], [3.169, 2.464, 10.977], [7.637, 11.476, 10.89], [0.281, 5.464, 10.365], [4.44, 1.504, 4.692], [6.493, 4.522, 3.668], [10.423, 6.533, 7.527], [8.792, 7.363, 4.705], [4.274, 7.192, 10.813], [10.269, 3.265, 9.354], [3.447, 6.509, 5.632], [0.027, 9.77, 1.683], [10.219, 0.358, 10.04], [5.826, 7.381, 8.717], [11.362, 8.175, 9.846], [1.877, 4.533, 0.629], [0.656, 8.477, 7.153], [8.187, 1.269, 8.911], [5.083, 2.767, 2.737], [6.685, 3.646, 8.332], [10.523, 0.376, 6.98], [1.66, 4.445, 4.869], [5.812, 9.883, 9.258], [3.788, 8.328, 7.493], [0.534, 2.511, 11.077], [0.97, 2.936, 2.513]], "Ta": [[0.304, 6.061, 0.603], [6.682, 11.544, 9.14], [2.649, 4.914, 6.385], [4.45, 8.094, 5.672], [10.15, 1.517, 8.53], [0.132, 4.15, 3.723], [4.43, 0.772, 2.908], [0.37, 7.21, 8.287], [9.34, 3.267, 1.446], [1.774, 2.718, 0.726], [9.3, 11.622, 11.634], [5.466, 3.153, 4.667], [6.512, 3.964, 1.874], [11.247, 0.732, 5.277]], "W": [[7.36, 2.361, 7.459], [9.49, 6.184, 5.982], [1.928, 1.417, 7.552], [1.121, 11.059, 2.288], [7.191, 8.67, 8.449], [5.185, 7.207, 0.625], [8.074, 11.38, 3.538], [4.735, 1.754, 11.615], [11.703, 8.905, 11.475], [3.922, 7.136, 8.889]]}}, "structure_relaxed_by_dft": {"cubic_cell_side_angstrom": 11.722, "positions_angstrom": {"Ge": [[7.309, 8.252, 5.297], [11.313, 3.873, 10.481], [3.759, 9.495, 2.825]], "O": [[6.898, 2.521, 5.607], [6.125, 0.823, 7.568], [1.263, 5.555, 7.429], [10.006, 9.832, 11.525], [1.326, 0.504, 6.082], [2.648, 3.041, 7.202], [8.151, 4.689, 1.085], [4.451, 4.214, 5.7], [10.145, 3.442, 3.061], [6.592, 0.62, 3.638], [4.294, 7.966, 2.081], [9.737, 1.541, 0.597], [9.35, 0.486, 4.443], [10.69, 5.277, 4.997], [2.141, 7.326, 9.252], [7.689, 2.459, 2.084], [2.996, 0.422, 8.437], [1.322, 7.588, 0.286], [0.404, 1.701, 8.442], [0.269, 5.568, 2.524], [8.222, 8.059, 9.674], [1.042, 10.089, 10.901], [2.7, 0.032, 3.171], [11.457, 2.496, 5.055], [9.108, 2.555, 7.132], [0.924, 0.659, 1.138], [10.674, 4.268, 0.394], [8.201, 4.991, 6.274], [3.823, 5.556, 8.151], [3.407, 9.159, 4.512], [7.755, 9.774, 4.354], [6.65, 8.102, 0.494], [5.869, 3.194, 0.025], [5.263, 0.826, 10.122], [5.052, 10.622, 2.822], [7.907, 10.332, 8.142], [0.108, 11.368, 3.82], [6.03, 9.047, 6.422], [8.56, 11.16, 1.856], [5.542, 0.722, 1.122], [10.597, 7.204, 0.592], [2.391, 9.724, 1.804], [8.094, 7.769, 6.917], [5.49, 5.576, 1.125], [3.383, 1.601, 1.318], [5.865, 7.431, 4.596], [3.247, 2.621, 10.952], [7.583, 11.382, 10.852], [0.226, 5.487, 10.306], [4.394, 1.572, 4.621], [6.508, 4.564, 3.621], [10.332, 6.421, 7.547], [8.726, 7.292, 4.653], [4.288, 7.298, 10.797], [10.159, 3.224, 9.392], [3.375, 6.538, 5.651], [11.698, 9.809, 1.62], [10.172, 0.321, 9.997], [5.828, 7.282, 8.649], [11.303, 8.122, 9.808], [1.856, 4.564, 0.607], [0.621, 8.336, 7.111], [8.119, 1.236, 8.878], [5.076, 2.82, 2.665], [6.581, 3.597, 8.303], [10.486, 0.329, 6.976], [1.681, 4.443, 4.881], [5.8, 9.781, 9.266], [3.765, 8.364, 7.519], [0.584, 2.517, 10.99], [1.086, 2.96, 2.525]], "Ta": [[0.269, 6.039, 0.629], [6.642, 11.452, 9.107], [2.673, 4.892, 6.408], [4.409, 8.101, 5.678], [10.087, 1.498, 8.511], [0.174, 4.117, 3.73], [4.453, 0.793, 2.864], [0.325, 7.098, 8.286], [9.348, 3.201, 1.447], [1.812, 2.737, 0.685], [9.254, 11.521, 11.588], [5.469, 3.206, 4.604], [6.538, 3.99, 1.821], [11.216, 0.736, 5.289]], "W": [[7.285, 2.323, 7.421], [9.43, 6.131, 5.962], [1.932, 1.411, 7.544], [1.09, 11.062, 2.279], [7.192, 8.574, 8.428], [5.182, 7.266, 0.661], [8.036, 11.365, 3.543], [4.781, 1.788, 11.557], [11.679, 8.871, 11.428], [3.897, 7.15, 8.885]]}}, "run_times": ["melt and quench on the learned potential PET-MAD-S 1.6 (with VASP's single points, to correct its pressure), 6 runs (98 to 101 atoms): 8,187 to 12,765 s each on 4 vCPUs (AMD EPYC).", "r²SCAN+rVV10 relaxation in VASP, 6 runs (98 to 101 atoms): 1,130 to 4,461 s each on 16 vCPUs (AMD EPYC).", "r²SCAN response to a field in VASP, 4 runs (98 to 101 atoms): 2,803 to 4,700 s each on 16 vCPUs (AMD EPYC).", "r²SCAN response to a field in VASP (again, by damped steps, as the Born charges had missed their sum rule), 2 runs (101 atoms): 4,470 to 6,234 s each on 16 vCPUs (AMD EPYC).", "r²SCAN+rVV10 force constants in VASP, 4 runs (98 to 101 atoms): 1,278 to 2,250 s each on 16 vCPUs (AMD EPYC).", "r²SCAN+rVV10 elastic constants in VASP, with no result: 2,708 s on 16 vCPUs (AMD EPYC).", "HSE06 levels in VASP, 4 runs (98 to 101 atoms): 343 to 376 s each on 16 vCPUs (AMD EPYC, Intel Xeon).", "r²SCAN optical spectrum in VASP, 4 runs (98 to 101 atoms): 747 to 1,417 s each on 16 vCPUs (AMD EPYC, Intel Xeon).", "r²SCAN+rVV10 elastic constants in VASP, 5 runs (98 to 101 atoms): 2,672 to 3,819 s each on 16 vCPUs (AMD EPYC)."]}